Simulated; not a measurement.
{"material": "amorphous SiO₂/largely crystalline HfO₂ with an oxide layer of 50% Dy and 50% Li", "family": "dipole layers between amorphous silica and largely crystalline hafnia", "design": {"dopant": "Li", "codopant": "Dy", "share": 50}, "added_cations_1e14_per_cm2": {"Dy": 3.63, "Li": 3.63}, "method": "Learned potentials made this structure. NEP89 quenched the two films, and PET-MAD relaxed them, and then, with every mass set to 25 u, melted the middle of the stack at 5000 K, held it at 3200 K for 4.5 ps, cooled it to 1400 K in 9 ps and then to 100 K, and relaxed it. r²SCAN in our DFT code at 500 eV (PAW, Γ point, dipole correction) then relaxed it for up to 12 steps, towards 0.12 eV/Å. Atoms tagged 0 stayed where the potentials put them, and those tagged 2 moved as one body. The undoped stacks' and crystalline oxides' values were calculated beforehand in our DFT code, with the same PAW files. A threshold shift is the vacuum step of a blank, which is the same stack with a layer of HfO₂, less this stack's. The learned potential is poor for open 4f shells, so it melted Y in place of Dy, and only the DFT relaxation tells the two apart. There Dy is trivalent, with its 4f electrons held in the core, so their levels are left out of the gap.", "check_against_measurements": "This method missed its check: for six elements, differences between mean shifts were 0.32 V off, where 0.25 was allowed and predicting no change gives 0.44. That supports a large change's direction, and not its size. The other quantities are unchecked. Measured with Dy alone, in other stacks: about −0.25 V from a 1 nm cap, of which an unknown share reached the interface (Van Elshocht et al., Journal of Vacuum Science and Technology B 27, 209, 2009). No measured shift was compared for Li.", "limits": "There is no silicon channel, gate metal or fixed charge, and the layer was put at the interface by hand. The potentials have no explicit long-range electrostatics. PET-MAD's energies favour large dipoles more than r²SCAN's do, so it probably exaggerates differences between layers. The slab's free faces can set its gap. The melt's height is fixed by an assumed volume for each oxide, which the added thickness mostly repeats.", "note": "This is one small glass. Its step scatters from glass to glass by 0.6 to 1.2 V, depending on the layer, so only the mean of many is a prediction. A state's shares are as our DFT code divides it among the atoms, and another division would give other shares.", "caution": "Some of these results are doubtful; see the notes after them.", "zero_of_the_shifts": "The blank only adds HfO₂ to HfO₂, which should shift nothing, yet its vacuum step lies 0.26 ± 0.05 V from that of the stack with no layer, for an unknown cause. So the zero of these shifts is unsure by about that much, and those from the blank were mostly more negative than the measured ones.", "threshold_shift_of_all_cells_V": {"mean": -0.614, "standard_error": 0.071, "cells": 128, "mean_from_the_stack_with_no_layer": -0.349}, "r2SCAN": {"vacuum_step_hafnia_less_silica_eV": -0.622, "slab_gap_eV": 4.394, "highest_filled_state_shares": {"O": 0.95, "Si": 0.02, "Hf": 0.01, "Dy": 0.01, "Li": 0.01}, "lowest_empty_state_shares": {"O": 0.39, "Si": 0.0, "Hf": 0.61, "Dy": 0.0, "Li": 0.0}, "threshold_shift_V": -1.068, "largest_force_left_eV_per_angstrom": 0.261, "dopants": {"Dy": {"effective_coordination_number": 5.44, "oxygen_bond_angstrom": 2.296, "share_of_its_oxygens_on_Si": 0.6, "share_of_its_oxygens_on_Hf": 0.6}, "Li": {"effective_coordination_number": 3.34, "oxygen_bond_angstrom": 2.01, "share_of_its_oxygens_on_Si": 1.0, "share_of_its_oxygens_on_Hf": 0.0}}, "Si_O_Si_bridges": 40, "oxygens_on_one_Si": 16, "O_O_bonds": 0}, "structure_from_the_learned_potentials": {"cell_angstrom": [10.5, 10.5, 28.0], "elements": "O O O O O O O O O Si O O Si Si O Si Si Si O O O O O O O Si O O O O O Si O O O O O O O O O O Si Si Si O Si O O O Si O O O Si Si O O Si Si Si O Si O Si Si O O Si O Si Si O Hf O O O O O O O Hf Hf O O O Hf Hf O Hf O O O Hf Hf O Hf O O O Hf O O O O O O Hf O O O O Hf O O Hf O Hf Hf O O O O Hf O Hf O O O O O Hf O Hf Hf O Hf Hf O Hf O Hf O O O O Dy O O Dy Li Li Dy Li Li O O Dy O O", "tags": "1001000100101011101011011101100011011110001100100000001011101111101100002221211212211121211222111111121212112122211111221221121112222212212221221111111111111111", "positions_angstrom": [[2.477, 2.728, 10.2], [7.977, 2.748, 6.92], [0.426, 9.484, 7.502], [2.945, 9.744, 12.354], [2.584, 2.646, 5.792], [4.185, 0.449, 6.254], [9.515, 9.741, 5.316], [1.639, 5.353, 9.991], [2.039, 4.202, 7.819], [7.746, 1.691, 8.116], [10.059, 10.055, 12.334], [6.371, 1.012, 7.659], [2.417, 1.239, 9.563], [0.568, 9.525, 5.876], [6.446, 7.901, 12.674], [5.313, 4.944, 9.742], [0.403, 3.893, 13.531], [9.56, 9.828, 8.29], [3.176, 8.543, 9.863], [1.297, 8.131, 5.379], [7.472, 3.759, 11.874], [3.906, 0.525, 9.847], [8.597, 4.931, 5.679], [7.629, 2.73, 14.292], [7.528, 2.214, 9.636], [2.117, 4.099, 11.063], [0.085, 3.268, 6.291], [9.44, 4.561, 13.458], [5.727, 6.189, 10.757], [8.351, 9.051, 7.535], [9.152, 0.88, 8.12], [5.559, 10.349, 6.912], [0.855, 3.66, 11.973], [7.193, 5.489, 13.851], [2.138, 6.81, 7.554], [1.26, 0.34, 10.301], [9.653, 9.388, 9.844], [2.592, 1.466, 15.248], [0.307, 2.57, 14.428], [9.245, 4.48, 8.262], [2.243, 1.184, 7.945], [7.773, 6.522, 7.63], [7.865, 4.071, 13.486], [2.717, 8.453, 11.46], [9.147, 3.828, 6.754], [1.614, 5.299, 5.496], [3.849, 2.245, 14.591], [8.038, 7.598, 5.293], [1.598, 0.23, 5.543], [6.657, 4.666, 8.889], [1.607, 3.85, 6.3], [4.051, 5.562, 8.812], [10.165, 6.702, 6.659], [6.602, 9.758, 5.772], [6.668, 2.642, 10.975], [1.216, 6.734, 6.219], [8.084, 9.829, 14.07], [3.827, 7.349, 12.045], [4.441, 9.492, 9.54], [2.69, 1.112, 6.376], [5.4, 7.564, 11.55], [1.099, 8.239, 11.238], [0.303, 9.682, 10.96], [5.524, 8.981, 10.66], [9.584, 9.305, 13.74], [8.066, 5.465, 8.81], [3.25, 4.813, 11.914], [6.407, 1.262, 11.8], [8.619, 6.443, 6.257], [5.19, 9.317, 8.144], [2.451, 5.576, 8.567], [8.099, 9.102, 5.923], [5.393, 4.006, 20.89], [3.923, 7.506, 22.277], [2.627, 2.259, 22.652], [6.885, 4.108, 17.051], [5.07, 9.256, 22.703], [6.626, 5.827, 19.013], [6.966, 0.62, 16.989], [7.922, 4.007, 20.7], [9.312, 2.588, 18.513], [6.509, 5.756, 21.18], [1.259, 2.259, 21.177], [1.881, 2.161, 18.962], [9.158, 5.89, 18.358], [4.517, 0.811, 17.936], [1.26, 9.258, 21.175], [3.351, 5.68, 13.836], [10.321, 2.256, 22.704], [2.713, 0.301, 18.606], [9.034, 7.905, 16.43], [2.628, 9.261, 22.65], [2.626, 5.762, 22.651], [3.923, 0.506, 22.28], [8.197, 4.228, 18.638], [3.786, 8.918, 18.143], [2.47, 4.111, 18.464], [1.363, 3.72, 16.888], [3.681, 6.055, 18.011], [4.342, 3.731, 17.785], [5.53, 9.524, 17.353], [2.673, 7.508, 20.692], [1.35, 9.261, 19.073], [5.068, 5.755, 22.702], [1.255, 7.683, 16.929], [7.877, 5.759, 22.656], [6.833, 2.253, 19.104], [5.738, 2.371, 17.41], [0.143, 4.008, 20.89], [6.65, 9.188, 19.014], [0.144, 7.508, 20.89], [10.321, 9.258, 22.703], [9.174, 7.507, 22.282], [9.742, 0.727, 16.856], [5.187, 2.22, 15.521], [5.403, 5.618, 17.14], [9.17, 9.339, 18.632], [10.481, 9.321, 17.102], [3.922, 4.005, 22.28], [7.923, 0.508, 20.698], [1.689, 0.078, 16.908], [7.879, 2.26, 22.657], [7.924, 7.506, 20.698], [0.828, 1.952, 16.231], [1.412, 5.72, 19.112], [6.51, 2.258, 21.182], [2.435, 7.485, 14.317], [5.144, 9.542, 15.344], [3.525, 3.746, 14.269], [2.673, 0.508, 20.694], [5.395, 0.508, 20.89], [9.176, 0.506, 22.281], [0.144, 0.508, 20.886], [1.258, 5.759, 21.176], [2.383, 7.453, 18.55], [5.07, 2.257, 22.707], [6.511, 9.257, 21.18], [8.381, 0.807, 18.502], [5.397, 7.507, 20.889], [9.173, 4.007, 22.284], [7.878, 9.26, 22.655], [8.021, 7.545, 18.401], [2.67, 4.008, 20.696], [10.32, 5.758, 22.705], [5.27, 3.476, 10.508], [6.436, 7.494, 16.948], [0.417, 6.938, 15.044], [1.321, 5.125, 14.125], [4.787, 5.99, 15.259], [7.246, 7.511, 14.692], [4.437, 0.837, 11.776], [7.088, 9.873, 11.618], [6.534, 0.917, 14.283], [7.601, 5.92, 11.729], [10.372, 6.262, 10.507], [9.375, 7.684, 13.598], [0.299, 9.424, 14.847], [3.016, 9.731, 14.572], [8.587, 6.11, 10.166], [4.337, 1.136, 13.516]]}, "structure_after_r2SCAN": {"cell_angstrom": [10.5, 10.5, 28.0], "elements": "O O O O O O O O O Si O O Si Si O Si Si Si O O O O O O O Si O O O O O Si O O O O O O O O O O Si Si Si O Si O O O Si O O O Si Si O O Si Si Si O Si O Si Si O O Si O Si Si O Hf O O O O O O O Hf Hf O O O Hf Hf O Hf O O O Hf Hf O Hf O O O Hf O O O O O O Hf O O O O Hf O O Hf O Hf Hf O O O O Hf O Hf O O O O O Hf O Hf Hf O Hf Hf O Hf O Hf O O O O Dy O O Dy Li Li Dy Li Li O O Dy O O", "tags": "1001000100101011101011011101100011011110001100100000001011101111101100002221211212211121211222111111121212112122211111221221121112222212212221221111111111111111", "positions_angstrom": [[2.498, 2.771, 10.161], [7.977, 2.748, 6.92], [0.426, 9.484, 7.502], [3.007, 9.9, 12.297], [2.584, 2.646, 5.792], [4.185, 0.449, 6.254], [9.515, 9.741, 5.316], [1.64, 5.388, 9.987], [2.039, 4.202, 7.819], [7.746, 1.691, 8.116], [9.925, 10.223, 12.206], [6.371, 1.012, 7.659], [2.416, 1.282, 9.548], [0.568, 9.525, 5.876], [6.456, 7.915, 12.54], [5.306, 4.943, 9.719], [0.334, 4.04, 13.381], [9.56, 9.828, 8.29], [3.121, 8.628, 9.848], [1.297, 8.131, 5.379], [7.338, 3.702, 11.803], [3.902, 0.577, 9.821], [8.597, 4.931, 5.679], [7.624, 2.814, 14.246], [7.447, 2.128, 9.656], [2.126, 4.118, 11.047], [0.085, 3.268, 6.291], [9.35, 4.621, 13.182], [5.674, 6.192, 10.707], [8.351, 9.051, 7.535], [9.152, 0.88, 8.12], [5.559, 10.349, 6.912], [0.853, 3.621, 11.891], [7.163, 5.543, 13.757], [2.138, 6.81, 7.554], [1.23, 0.415, 10.274], [9.676, 9.334, 9.808], [2.549, 2.051, 15.766], [0.314, 2.801, 14.401], [9.245, 4.48, 8.262], [2.243, 1.184, 7.945], [7.773, 6.522, 7.63], [7.788, 4.116, 13.345], [2.712, 8.586, 11.465], [9.147, 3.828, 6.754], [1.614, 5.299, 5.496], [3.569, 2.694, 14.685], [8.038, 7.598, 5.293], [1.598, 0.23, 5.543], [6.657, 4.666, 8.889], [1.607, 3.85, 6.3], [4.051, 5.562, 8.812], [10.165, 6.702, 6.659], [6.602, 9.758, 5.772], [6.521, 2.613, 10.935], [1.216, 6.734, 6.219], [7.809, 9.957, 13.794], [3.801, 7.43, 11.987], [4.412, 9.544, 9.521], [2.69, 1.112, 6.376], [5.383, 7.57, 11.451], [1.091, 8.365, 11.306], [0.27, 9.765, 10.924], [5.492, 9.003, 10.615], [9.306, 9.417, 13.508], [8.066, 5.465, 8.81], [3.237, 4.83, 11.932], [6.113, 1.308, 11.842], [8.619, 6.443, 6.257], [5.19, 9.317, 8.144], [2.451, 5.576, 8.567], [8.099, 9.102, 5.923], [5.089, 4.304, 20.589], [3.619, 7.805, 21.976], [2.324, 2.558, 22.351], [6.62, 4.395, 16.797], [4.766, 9.554, 22.402], [6.295, 6.12, 18.724], [6.714, 0.878, 16.71], [7.619, 4.306, 20.399], [9.119, 2.878, 18.096], [6.206, 6.054, 20.88], [0.955, 2.557, 20.876], [1.534, 2.425, 18.455], [8.864, 6.171, 18.214], [4.317, 1.075, 17.802], [0.956, 9.556, 20.874], [3.242, 6.004, 13.702], [10.017, 2.554, 22.403], [2.441, 0.569, 18.243], [8.712, 8.068, 16.19], [2.325, 9.559, 22.349], [2.323, 6.06, 22.35], [3.619, 0.804, 21.979], [7.949, 4.474, 18.348], [3.497, 9.199, 17.829], [2.188, 4.478, 18.141], [0.933, 4.274, 16.683], [3.313, 6.321, 17.551], [4.109, 4.028, 17.593], [5.267, 9.797, 17.112], [2.369, 7.806, 20.392], [1.067, 9.557, 18.773], [4.764, 6.054, 22.402], [0.932, 7.88, 16.688], [7.574, 6.057, 22.355], [6.651, 2.562, 18.806], [5.459, 2.645, 17.189], [-0.161, 4.307, 20.59], [6.377, 9.514, 18.768], [-0.16, 7.807, 20.589], [10.018, 9.556, 22.402], [8.87, 7.806, 21.982], [9.49, 0.937, 16.634], [5.101, 2.589, 15.251], [5.147, 5.883, 16.923], [8.872, 9.583, 18.363], [10.178, 9.518, 16.806], [3.618, 4.304, 21.98], [7.619, 0.806, 20.397], [1.41, 0.205, 16.541], [7.576, 2.558, 22.356], [7.621, 7.805, 20.397], [0.552, 2.344, 16.329], [1.146, 6.043, 18.85], [6.207, 2.556, 20.882], [2.264, 7.755, 14.159], [4.81, 9.966, 15.129], [3.306, 4.245, 14.575], [2.369, 0.806, 20.393], [5.091, 0.806, 20.59], [8.872, 0.804, 21.98], [-0.16, 0.806, 20.586], [0.954, 6.058, 20.876], [2.101, 7.748, 18.254], [4.766, 2.555, 22.406], [6.207, 9.556, 20.879], [8.124, 1.054, 18.204], [5.093, 7.805, 20.588], [8.869, 4.305, 21.983], [7.575, 9.558, 22.354], [7.733, 7.821, 18.166], [2.367, 4.306, 20.395], [10.016, 6.056, 22.404], [5.175, 3.461, 10.411], [6.132, 7.822, 16.766], [0.23, 7.116, 14.776], [1.169, 5.395, 13.784], [4.836, 6.43, 14.966], [6.993, 7.518, 14.607], [4.095, 0.96, 11.862], [6.865, 9.862, 11.815], [6.338, 1.128, 14.162], [8.064, 6.51, 11.985], [10.418, 6.323, 10.396], [9.153, 7.795, 13.286], [-0.026, 9.522, 14.642], [2.703, 10.168, 14.52], [8.606, 6.145, 10.148], [3.632, 1.591, 13.506]]}, "notes_on_the_results": {"known_limit": "Where our DFT code holds a lanthanide's 4f shell in the core, it uses pslibrary's PAW files with an added f projector. That projector was set by agreement with VASP, so a repeat in VASP isn't wholly independent. "}, "run_times": ["melt and quench of 2 cells with the learned potential PET-MAD, 64 runs (160 atoms): 2,082 to 7,195 s each on 4 vCPUs (AMD EPYC, Intel Xeon).", "r²SCAN relaxation in our DFT code, 128 runs (160 atoms): 103 to 866 s each on 16 vCPUs (AMD EPYC, Intel Xeon).", "HSE06 single point in our DFT code, 4 runs (160 atoms): 633 to 886 s each on 16 vCPUs (AMD EPYC, Intel Xeon)."]}